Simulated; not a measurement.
{"formula": "BaScGa", "space_group": "P4/nmm", "property": "relaxed structure and formation energy", "method": {"name": "r²SCAN", "program": "dft", "known_error": "On alloys and other crystals with few anions or none in our tests, it missed measured formation enthalpies by 0.05 eV per atom and volumes by 1.5% on average. Its competing phases and elements may have used any of our builds. Put on one zero, their energies agreed within 0.13 meV per atom in nine of ten, but about one magnetic run in fifty ended in another state."}, "notes": ["A learned potential took the relaxation's first steps, and DFT finished it. No distortion of lower symmetry was looked for, except any that an order of spins or orbitals brings, so the crystal may be unstable against one.", "The hull is built from a list of measured and predicted phases of these elements, in the same method. Most of those were relaxed by a learned potential and then loosely by DFT, which in a few left the potential's cell as it was.", "In our tests the cohesive energies of 22 transition metals missed by 0.4 eV per atom on average, and a compound carries its elements' errors in proportion.", "The states at the Fermi level are averaged over about 0.1 eV.", "Our list of phases has no other structure of this formula, so none was compared."], "values": {"formation_energy_eV_per_atom": -0.454, "energy_above_hull_meV_per_atom": 14, "cohesive_energy_eV_per_atom": 3.42, "band_gap_eV": 0.0, "states_at_fermi_level_per_eV_per_atom": 0.16, "unenhanced_sommerfeld_coefficient_mJ_per_K2_per_mol_of_atoms": 0.37, "density_g_per_cm3": 4.52, "volume_Å3_per_atom": 30.88, "magnetic_order": "none", "dimensions_of_bonding": 3, "is_polar": false, "nearest_neighbours_Å": {"Sc–Ga": 2.83, "Ba–Ga": 3.43}, "neighbours": {"Ba": "5 Ga (1 at 3.43 and 4 at 3.76 Å), 4 Sc at 3.70 Å and 4 Ba at 4.06 Å", "Sc": "4 Ga at 2.83 Å, 4 Sc at 3.50 Å and 4 Ba at 3.70 Å [distorted cuboctahedron]", "Ga": "4 Sc at 2.83 Å and 5 Ba (1 at 3.43 and 4 at 3.76 Å)"}, "lowest_mixture_of_other_formulas": [{"formula": "Sc3Ga2", "space_group": "I4/mcm", "share_of_atoms": 0.556, "formation_energy_eV_per_atom": -0.643, "structure_is_from": "the Materials Project"}, {"formula": "Ba8Ga7", "space_group": "P2_13", "share_of_atoms": 0.238, "formation_energy_eV_per_atom": -0.468, "structure_is_from": "the Materials Project"}, {"formula": "Ba", "share_of_atoms": 0.206}], "energy_above_that_mixture_meV_per_atom": 14}, "structure": {"origin_choice": 2, "cell": {"a": 4.952, "c": 7.557}, "sites": [["Ba", "2c", 0.25, 0.25, 0.3641], ["Sc", "2a", 0.75, 0.25, 0], ["Ga", "2c", 0.25, 0.25, 0.8176]], "relaxed_in": "r²SCAN", "before_relaxation": {"source": "a calculated one from the Alexandria database", "space_group": "P4/nmm", "origin_choice": 2, "cell": {"a": 4.952, "c": 7.634}, "sites": [["Ba", "2c", 0.25, 0.25, 0.3628], ["Sc", "2a", 0.75, 0.25, 0], ["Ga", "2c", 0.25, 0.25, 0.815]]}}, "notes_on_the_results": {"notes": ["The formation energy is relative to bcc Ba, hcp Sc (ferromagnetic in r²SCAN, unlike the real metal; the moments lower that metal by about 40 meV per Sc atom) and α-Ga.", "No lower state came from starting with parallel spins.", "It has no gap, as the valence and conduction bands overlap, by at least 0.21 eV."]}, "run_times": {"relaxation_and_ground_state": ["The learned potential PET-MAD, first guess at the structure, which DFT may not use (6 atoms): 17 s on 4 vCPUs (AMD EPYC).", "r²SCAN single point, 5 runs (6 atoms): from 7 s (245 k-points, light settings) to 11 s (75 k-points, spin-polarised) on 4 vCPUs (AMD EPYC), summing to 47 s.", "r²SCAN relaxation (6 atoms, 216 k-points, 5 steps): 14 s on 4 vCPUs (AMD EPYC).", "r²SCAN single point with band energies, 3 runs (6 atoms, 256 k-points): from 8 s (bands at 6 k-points) to 14 s (bands at 144 k-points) on 4 vCPUs (AMD EPYC), summing to 32 s.", "r²SCAN single point with band energies (6 atoms, 256 k-points, bands at 379 k-points): 10 s on 16 vCPUs (AMD EPYC).", "Together these used 10 vCPU-minutes."]}}